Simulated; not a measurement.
{"formula": "Ca5Al6O14", "space_group": "Cmc2_1", "property": "second-order optical susceptibility", "method": {"name": "r²SCAN perturbation theory to third order, for the electrons at low frequency with the ions held", "program": "The DFT code for the response and 0.2.0 for the crystal's structure, with our own scripts for the figures over directions", "known_error": "In our tests on 17 crystals with gaps over 1.5 eV in r²SCAN, a main entry was typically 15% from the one measured with infrared light and at worst 3 times it, in NaNO₂, and small entries were far rougher."}, "notes": ["The response has local fields but no excitons, and keeps r²SCAN's own gap, which is about 5.0 eV on its k-mesh, though a mesh can miss the band edges.", "d is half of χ⁽²⁾, in Voigt's notation with x, y and z along a, b and c. Symmetry, and Kleinman's at low frequency, gives the entries that aren't listed, and all change sign in the inverted crystal.", "A powder's d is Kurtz and Perry's root mean square over orientations, which ignores phase matching. The largest d is a size, without its sign.", "Miller's ratio is the powder's d over the cube of the mean linear susceptibility.", "The remaining notes are on the crystal's structure and ground state.", "The gap in r²SCAN is typically 20 to 30% too narrow, by our tests."], "values": {"powder_d_pm_per_V": 0.08, "largest_d_with_pump_and_harmonic_polarised_alike_pm_per_V": 0.13, "light_polarised_for_that_d": "at θ = 51° from z and φ = 0° from x", "d_pm_per_V": {"d31": -0.1, "d32": 0.08, "d33": -0.05}, "refractive_indices_for_light_polarised": {"along a": 1.711, "along b": 1.715, "along c": 1.709}, "miller_ratio_pm_per_V": 0.011}, "structure": {"cell": {"a": 11.264, "b": 10.977, "c": 10.283}, "sites": [["Ca", "4a", 0, 0.0245, 0], ["Ca", "8b", 0.1416, 0.3182, 0.0423], ["Ca", "8b", 0.1586, 0.3936, 0.4917], ["Al", "4a", 0, 0.201, 0.3019], ["Al", "4a", 0, 0.4988, 0.7785], ["Al", "8b", 0.1435, 0.1459, 0.7325], ["Al", "8b", 0.2442, 0.0985, 0.2657], ["O", "4a", 0, 0.1272, 0.6737], ["O", "4a", 0, 0.1987, 0.1329], ["O", "4a", 0, 0.3544, 0.3528], ["O", "4a", 0, 0.4929, 0.1093], ["O", "8b", 0.1271, 0.4358, 0.8562], ["O", "8b", 0.1263, 0.1317, 0.3703], ["O", "8b", 0.1593, 0.1488, 0.9015], ["O", "8b", 0.2152, 0.2767, 0.6656], ["O", "8b", 0.2261, 0.0249, 0.6566]], "relaxed_in": "r²SCAN", "starting_structure": "a measured one from the Crystallography Open Database"}, "ground_state": {"method": "r²SCAN", "program": "dft", "energy_above_hull_meV_per_atom": 0, "magnetic_order": "none"}, "notes_on_the_results": {"notes": ["The structure was relaxed with older ones."]}, "run_times": {"this_property": ["r²SCAN DFPT Raman tensors and χ⁽²⁾ with their ground state (50 atoms, 2×2×2 k-mesh, further k-points of its own for the field's response): 6.9 min on 16 vCPUs (Intel Xeon)."]}}